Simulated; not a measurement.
{"material": "amorphous Y₀.₇Zr₀.₃O₁.₆₅ on Si", "family": "amorphous insulators on silicon, germanium and other cubic channels", "design": {"channel": "Si", "host": "Y", "guest": "Zr", "share": 0.3, "nitrogen": 0}, "what": "one periodic stack of amorphous Y₀.₇Zr₀.₃O₁.₆₅ and Si(001), with two interfaces", "formula": "Y28Zr12O82Si88", "method": "A stack is periodic, with two abrupt interfaces on Si(001), and has no native oxide, interlayer, hydrogen or fixed charge. The insulator has just enough extra anions to take the electrons of the faces' cut bonds. The insulator was melted and quenched between the faces by the learned potential PET-MAD, with every mass set to 25 u, under restraints that keep the channel whole, its back bonds free of anions, the anions apart and the film unpolarised. Then r²SCAN relaxed it for up to about eight steps at one k-point, with the channel's inner planes held, and lined up the two sides by the potentials at their atoms. The insulator's edges are medians over 6 cells of the glass alone, which PET-MAD quenched and r²SCAN relaxed. They are from PBE0 with 1/ε∞ of exact exchange, in one snapshot of PET-MAD's zero-point and 300 K vibrations. The channel's edges are HSE06's at r²SCAN's lattice, with the valence edge raised as spin–orbit coupling raises r²SCAN's. The code is our DFT code, but for the channel's lattice and spin–orbit shift and the glass's ε∞, which are VASP's.", "check_against_measurements": {"summary": "This method failed its check, against internal photoemission from one group on 12 channels and photoemission from seven groups on silicon. Between channels, a change in the insulator's conduction edge over the channel's valence edge was 0.68 eV off (root mean square), where 0.5 was allowed and predicting no change gives 0.70. A change of insulator was 0.69 eV off for electrons, against 0.64, and 0.87 for holes, against 0.92. Without silica, both were about twice as far off as predicting no change. Against internal photoemission, the conduction edges of insulators other than silica lay 0.5 eV too low on silicon, on average, and 0.5 eV too high on germanium. Barriers for holes were 0.7 eV too high on average, and Al₂O₃'s and HfO₂'s on silicon 0.9 to 2.3 eV too high. Nine of the alloy channels weren't compared, SiGe among them. The channel's gap, which the barrier for electrons subtracts, is unchecked, as are the density, the permittivity and the bonds.", "properties": {}}, "caveats": ["The potential feels no long-range field, and it sets where the ions near the interface end up, and so the interface's dipole. Melting eight pairs again in r²SCAN moved their mean barriers by up to 0.7 eV, and the standard errors leave that out.", "A stack has a gap if r²SCAN gives it over 0.3 eV at its one k-point. The others are averaged in, and the mean is unsound if they are the majority.", "By our own rule, a cell is partly crystallised if its cations' strongest Bragg peak is over half a perfect crystal's. Glassy ones have 0.15 to 0.4 of it, and some lie between.", "The hybrid's gaps of these glasses can miss those of real films by about 2 eV either way. Silica's is 9.9 eV against a measured 8.9 (Afanas'ev and Stesmans, 2000)."], "against_photoemission": "This very pair wasn't compared. In the check's Y₂O₃ on Si, the insulator's conduction edge over the channel's valence edge is 0.13 eV below the median of 2 series of measurements (whose values span 0.4 eV), and the barrier for holes is 0.14 eV below the median of 2 series of measurements (whose values span 0.8 eV). This design may miss by another amount.", "this_stack": {"electron_barrier_ev": 2.268, "hole_barrier_ev": 2.647, "r2scan_gap_at_one_k_point_ev": 1.189}, "mean_of_all_stacks": {"electron_barrier_ev": 1.788, "hole_barrier_ev": 3.127, "percent_with_a_gap": 100.0}, "partly_crystallised": false, "strongest_bragg_peak_of_the_cations": 0.257, "mean_atom_of_the_channel_faces": {"bonds_to_insulator_anions": 2.0, "bonds_to_insulator_cations": 0.0, "bonds_along_the_face": 0.0, "share_with_under_four_bonds": 0.0}, "largest_force_left_ev_angstrom": 0.096, "quench_ps": 13.8, "structure_from_learned_potential": {"lattice_angstrom": [[10.88, 0.0, 0.0], [0.0, 10.88, 0.0], [0.0, 0.0, 29.989]], "sites_fractional": [["Si", 0.9926, 0.9842, 0.4635], ["Si", 0.271, 0.2636, 0.4537], ["Si", 0.028, 0.5159, 0.452], ["Si", 0.2322, 0.7232, 0.4611], ["Si", 0.5329, 0.015, 0.4532], ["Si", 0.7435, 0.2244, 0.4598], ["Si", 0.4787, 0.4772, 0.4475], ["Si", 0.7858, 0.7765, 0.4546], ["Si", 0.1328, 0.3744, 0.4073], ["Si", 0.3836, 0.122, 0.4101], ["Si", 0.1293, 0.8733, 0.4151], ["Si", 0.3728, 0.629, 0.4089], ["Si", 0.6356, 0.3694, 0.4112], ["Si", 0.8855, 0.1224, 0.4126], ["Si", 0.6393, 0.8766, 0.4079], ["Si", 0.8875, 0.6312, 0.409], ["Si", 0.0013, 0.2504, 0.3643], ["Si", 0.2515, 0.9984, 0.366], ["Si", 0.0074, 0.7561, 0.3635], ["Si", 0.2528, 0.5025, 0.3619], ["Si", 0.5037, 0.2512, 0.3637], ["Si", 0.7581, 0.0052, 0.3631], ["Si", 0.5037, 0.7534, 0.3643], ["Si", 0.7548, 0.503, 0.3653], ["Si", 0.125, 0.125, 0.3174], ["Si", 0.375, 0.375, 0.3174], ["Si", 0.125, 0.625, 0.3174], ["Si", 0.375, 0.875, 0.3174], ["Si", 0.625, 0.125, 0.3174], ["Si", 0.875, 0.375, 0.3174], ["Si", 0.625, 0.625, 0.3174], ["Si", 0.875, 0.875, 0.3174], ["Si", 0.0, 0.0, 0.2721], ["Si", 0.25, 0.25, 0.2721], ["Si", 0.0, 0.5, 0.2721], ["Si", 0.25, 0.75, 0.2721], ["Si", 0.5, 0.0, 0.2721], ["Si", 0.75, 0.25, 0.2721], ["Si", 0.5, 0.5, 0.2721], ["Si", 0.75, 0.75, 0.2721], ["Si", 0.125, 0.375, 0.2267], ["Si", 0.375, 0.125, 0.2267], ["Si", 0.125, 0.875, 0.2267], ["Si", 0.375, 0.625, 0.2267], ["Si", 0.625, 0.375, 0.2267], ["Si", 0.875, 0.125, 0.2267], ["Si", 0.625, 0.875, 0.2267], ["Si", 0.875, 0.625, 0.2267], ["Si", 0.0, 0.25, 0.1814], ["Si", 0.25, 0.0, 0.1814], ["Si", 0.0, 0.75, 0.1814], ["Si", 0.25, 0.5, 0.1814], ["Si", 0.5, 0.25, 0.1814], ["Si", 0.75, 0.0, 0.1814], ["Si", 0.5, 0.75, 0.1814], ["Si", 0.75, 0.5, 0.1814], ["Si", 0.125, 0.125, 0.136], ["Si", 0.375, 0.375, 0.136], ["Si", 0.125, 0.625, 0.136], ["Si", 0.375, 0.875, 0.136], ["Si", 0.625, 0.125, 0.136], ["Si", 0.875, 0.375, 0.136], ["Si", 0.625, 0.625, 0.136], ["Si", 0.875, 0.875, 0.136], ["Si", 0.9968, 0.0015, 0.0887], ["Si", 0.2475, 0.2523, 0.0914], ["Si", 0.0009, 0.5009, 0.0911], ["Si", 0.2466, 0.7527, 0.0893], ["Si", 0.5012, 0.9962, 0.0912], ["Si", 0.7455, 0.2535, 0.0906], ["Si", 0.4952, 0.5035, 0.0893], ["Si", 0.7465, 0.7538, 0.0897], ["Si", 0.1255, 0.3748, 0.0446], ["Si", 0.3725, 0.124, 0.0493], ["Si", 0.123, 0.8793, 0.042], ["Si", 0.3674, 0.6244, 0.0423], ["Si", 0.6204, 0.3802, 0.0444], ["Si", 0.8661, 0.1259, 0.0443], ["Si", 0.617, 0.8701, 0.0418], ["Si", 0.876, 0.6294, 0.0474], ["Si", 0.9745, 0.2727, 0.0021], ["Si", 0.2716, 0.9904, 0.0001], ["Si", 0.0144, 0.7317, 0.9993], ["Si", 0.2239, 0.5181, 0.9962], ["Si", 0.5046, 0.2351, 0.0037], ["Si", 0.7149, 0.0246, 0.9999], ["Si", 0.4689, 0.7641, 0.9947], ["Si", 0.7699, 0.4887, 0.003], ["Zr", 0.9279, 0.2134, 0.6453], ["O", 0.3078, 0.2531, 0.595], ["O", 0.4353, 0.7524, 0.8476], ["O", 0.2547, 0.4981, 0.5811], ["Zr", 0.6323, 0.5988, 0.5392], ["O", 0.6516, 0.2174, 0.7712], ["O", 0.9872, 0.2307, 0.8384], ["O", 0.2321, 0.716, 0.8935], ["O", 0.8663, 0.0402, 0.7838], ["O", 0.8896, 0.2751, 0.7111], ["O", 0.7378, 0.315, 0.9153], ["Y", 0.1598, 0.6623, 0.5667], ["O", 0.34, 0.5015, 0.8256], ["O", 0.3107, 0.9535, 0.6837], ["Y", 0.845, 0.8707, 0.9021], ["O", 0.6926, 0.8642, 0.8556], ["Y", 0.4107, 0.1053, 0.6314], ["O", 0.0517, 0.0393, 0.5093], ["Y", 0.1606, 0.3797, 0.8135], ["O", 0.1281, 0.615, 0.4758], ["O", 0.0358, 0.2707, 0.5779], ["O", 0.5578, 0.2589, 0.6592], ["O", 0.4776, 0.0271, 0.8728], ["Y", 0.0531, 0.6061, 0.9039], ["O", 0.5473, 0.7845, 0.6835], ["Y", 0.9137, 0.6072, 0.6404], ["O", 0.8785, 0.8853, 0.4754], ["O", 0.7959, 0.2502, 0.5093], ["O", 0.9631, 0.0299, 0.8909], ["O", 0.7532, 0.9803, 0.9512], ["Y", 0.3719, 0.3871, 0.5457], ["O", 0.5644, 0.736, 0.5743], ["Y", 0.2085, 0.7634, 0.6745], ["O", 0.3581, 0.5502, 0.6773], ["Zr", 0.353, 0.1197, 0.8292], ["Y", 0.7262, 0.0774, 0.5524], ["O", 0.6379, 0.1151, 0.4739], ["O", 0.4425, 0.0675, 0.7713], ["O", 0.1923, 0.1457, 0.7826], ["Y", 0.571, 0.4026, 0.8103], ["O", 0.3378, 0.2076, 0.6905], ["O", 0.3126, 0.7547, 0.7464], ["O", 0.2867, 0.0151, 0.5781], ["Y", 0.2488, 0.3962, 0.6497], ["O", 0.0956, 0.5842, 0.8314], ["O", 0.5197, 0.4749, 0.5857], ["Y", 0.6769, 0.385, 0.6247], ["O", 0.8747, 0.3821, 0.9946], ["O", 0.866, 0.6549, 0.8744], ["O", 0.028, 0.2284, 0.9536], ["Y", 0.3978, 0.5824, 0.8898], ["O", 0.7894, 0.7348, 0.7795], ["Y", 0.2355, 0.2511, 0.9359], ["O", 0.6088, 0.1317, 0.9865], ["O", 0.5621, 0.0129, 0.5922], ["Zr", 0.8989, 0.2151, 0.8946], ["O", 0.8176, 0.9364, 0.5912], ["Zr", 0.5144, 0.2132, 0.7219], ["Zr", 0.7712, 0.4905, 0.8937], ["Y", 0.6982, 0.6618, 0.718], ["O", 0.7719, 0.4301, 0.8241], ["O", 0.5072, 0.5262, 0.498], ["O", 0.0546, 0.7652, 0.6206], ["O", 0.251, 0.0498, 0.951], ["Zr", 0.1564, 0.1338, 0.5593], ["O", 0.7821, 0.2153, 0.5991], ["Y", 0.9099, 0.8788, 0.7457], ["O", 0.5496, 0.0307, 0.6924], ["O", 0.3724, 0.8824, 0.9856], ["O", 0.2499, 0.9591, 0.8462], ["O", 0.57, 0.5937, 0.7715], ["Y", 0.1814, 0.1024, 0.7104], ["O", 0.8265, 0.7984, 0.6762], ["Y", 0.6525, 0.0281, 0.8104], ["O", 0.2381, 0.2379, 0.8668], ["Zr", 0.0169, 0.4236, 0.713], ["O", 0.113, 0.6186, 0.9846], ["O", 0.8514, 0.0476, 0.6716], ["O", 0.4392, 0.2683, 0.9561], ["O", 0.7464, 0.1349, 0.8623], ["O", 0.952, 0.4272, 0.8982], ["Y", 0.2187, 0.7529, 0.8176], ["O", 0.9659, 0.4353, 0.4904], ["Y", 0.6776, 0.9315, 0.6487], ["O", 0.5773, 0.8591, 0.775], ["Y", 0.0583, 0.0354, 0.8272], ["O", 0.3763, 0.3725, 0.465], ["O", 0.237, 0.2341, 0.5056], ["O", 0.9673, 0.767, 0.9499], ["Y", 0.3666, 0.5426, 0.7492], ["O", 0.6798, 0.5691, 0.654], ["Zr", 0.4502, 0.8979, 0.7272], ["O", 0.7303, 0.5528, 0.957], ["O", 0.195, 0.4316, 0.7425], ["Y", 0.9081, 0.5823, 0.8018], ["Y", 0.3612, 0.8818, 0.9031], ["O", 0.0982, 0.5489, 0.6671], ["O", 0.276, 0.7616, 0.5113], ["Y", 0.4122, 0.871, 0.5561], ["Zr", 0.6093, 0.7258, 0.8235], ["O", 0.9847, 0.405, 0.7789], ["O", 0.0987, 0.2725, 0.6747], ["O", 0.3143, 0.7495, 0.611], ["O", 0.0661, 0.9102, 0.6982], ["O", 0.4628, 0.3679, 0.7508], ["Zr", 0.9603, 0.922, 0.6361], ["O", 0.8884, 0.404, 0.6363], ["O", 0.7512, 0.478, 0.5614], ["O", 0.8904, 0.5676, 0.7202], ["O", 0.987, 0.5597, 0.5718], ["O", 0.4783, 0.7205, 0.9433], ["Y", 0.8479, 0.2514, 0.7819], ["Y", 0.5882, 0.1793, 0.9056], ["O", 0.4816, 0.9471, 0.4961], ["O", 0.0476, 0.8441, 0.7983], ["O", 0.4859, 0.254, 0.8488], ["O", 0.258, 0.4673, 0.9457], ["Zr", 0.9189, 0.3969, 0.5535], ["Y", 0.4826, 0.6366, 0.6325], ["O", 0.0579, 0.0708, 0.6194], ["O", 0.5956, 0.5583, 0.8665], ["O", 0.7245, 0.7025, 0.4956]]}, "structure_after_r2scan": {"lattice_angstrom": [[10.88, 0.0, 0.0], [0.0, 10.88, 0.0], [0.0, 0.0, 29.989]], "sites_fractional": [["Si", 0.9893, 0.9844, 0.4621], ["Si", 0.2695, 0.2639, 0.4527], ["Si", 0.0262, 0.5148, 0.4509], ["Si", 0.2297, 0.7223, 0.4597], ["Si", 0.5309, 0.0147, 0.452], ["Si", 0.7406, 0.2246, 0.4585], ["Si", 0.476, 0.4777, 0.4469], ["Si", 0.7838, 0.7759, 0.4538], ["Si", 0.1309, 0.3734, 0.4068], ["Si", 0.3817, 0.1219, 0.4097], ["Si", 0.1276, 0.8733, 0.4147], ["Si", 0.3713, 0.6289, 0.4082], ["Si", 0.6336, 0.3704, 0.4111], ["Si", 0.8831, 0.123, 0.4121], ["Si", 0.6374, 0.8757, 0.4075], ["Si", 0.8855, 0.6304, 0.4088], ["Si", 0.0001, 0.2494, 0.3637], ["Si", 0.2505, 0.9979, 0.3655], ["Si", 0.0061, 0.7552, 0.3632], ["Si", 0.2517, 0.5014, 0.3616], ["Si", 0.5027, 0.2511, 0.3634], ["Si", 0.7569, 0.0042, 0.3627], ["Si", 0.5029, 0.7528, 0.3638], ["Si", 0.7537, 0.5026, 0.3648], ["Si", 0.125, 0.125, 0.3174], ["Si", 0.375, 0.375, 0.3174], ["Si", 0.125, 0.625, 0.3174], ["Si", 0.375, 0.875, 0.3174], ["Si", 0.625, 0.125, 0.3174], ["Si", 0.875, 0.375, 0.3174], ["Si", 0.625, 0.625, 0.3174], ["Si", 0.875, 0.875, 0.3174], ["Si", 0.0, 0.0, 0.2721], ["Si", 0.25, 0.25, 0.2721], ["Si", 0.0, 0.5, 0.2721], ["Si", 0.25, 0.75, 0.2721], ["Si", 0.5, 0.0, 0.2721], ["Si", 0.75, 0.25, 0.2721], ["Si", 0.5, 0.5, 0.2721], ["Si", 0.75, 0.75, 0.2721], ["Si", 0.125, 0.375, 0.2267], ["Si", 0.375, 0.125, 0.2267], ["Si", 0.125, 0.875, 0.2267], ["Si", 0.375, 0.625, 0.2267], ["Si", 0.625, 0.375, 0.2267], ["Si", 0.875, 0.125, 0.2267], ["Si", 0.625, 0.875, 0.2267], ["Si", 0.875, 0.625, 0.2267], ["Si", 0.0, 0.25, 0.1814], ["Si", 0.25, 0.0, 0.1814], ["Si", 0.0, 0.75, 0.1814], ["Si", 0.25, 0.5, 0.1814], ["Si", 0.5, 0.25, 0.1814], ["Si", 0.75, 0.0, 0.1814], ["Si", 0.5, 0.75, 0.1814], ["Si", 0.75, 0.5, 0.1814], ["Si", 0.125, 0.125, 0.136], ["Si", 0.375, 0.375, 0.136], ["Si", 0.125, 0.625, 0.136], ["Si", 0.375, 0.875, 0.136], ["Si", 0.625, 0.125, 0.136], ["Si", 0.875, 0.375, 0.136], ["Si", 0.625, 0.625, 0.136], ["Si", 0.875, 0.875, 0.136], ["Si", 0.9966, 0.0012, 0.0885], ["Si", 0.2478, 0.2519, 0.0913], ["Si", 0.0006, 0.501, 0.0908], ["Si", 0.2468, 0.7519, 0.089], ["Si", 0.5014, 0.9952, 0.091], ["Si", 0.746, 0.2525, 0.0902], ["Si", 0.4959, 0.5025, 0.0891], ["Si", 0.7466, 0.7533, 0.0896], ["Si", 0.1248, 0.373, 0.0442], ["Si", 0.3719, 0.1232, 0.0492], ["Si", 0.1217, 0.8775, 0.0415], ["Si", 0.3667, 0.6225, 0.0417], ["Si", 0.62, 0.3785, 0.0437], ["Si", 0.8659, 0.1247, 0.0435], ["Si", 0.6168, 0.8688, 0.0411], ["Si", 0.8744, 0.6283, 0.0467], ["Si", 0.9732, 0.2725, 0.0014], ["Si", 0.2705, 0.9895, 0.0003], ["Si", 0.0133, 0.7292, 0.9987], ["Si", 0.222, 0.5163, 0.9956], ["Si", 0.5038, 0.2328, 0.0032], ["Si", 0.7141, 0.0237, 0.9992], ["Si", 0.4666, 0.7633, 0.9944], ["Si", 0.7692, 0.4872, 0.0021], ["Zr", 0.9229, 0.2137, 0.6442], ["O", 0.3022, 0.2543, 0.5943], ["O", 0.4308, 0.7523, 0.8467], ["O", 0.2503, 0.4998, 0.5808], ["Zr", 0.6284, 0.6006, 0.5385], ["O", 0.6451, 0.2182, 0.77], ["O", 0.9828, 0.2306, 0.8372], ["O", 0.2286, 0.7149, 0.8925], ["O", 0.8599, 0.0399, 0.7826], ["O", 0.8848, 0.2736, 0.71], ["O", 0.733, 0.3148, 0.9142], ["Y", 0.1538, 0.6626, 0.5654], ["O", 0.3389, 0.4973, 0.8248], ["O", 0.3054, 0.9526, 0.6825], ["Y", 0.8425, 0.8692, 0.9012], ["O", 0.6903, 0.8635, 0.8542], ["Y", 0.4051, 0.1054, 0.6305], ["O", 0.0464, 0.04, 0.5083], ["Y", 0.1563, 0.3771, 0.8122], ["O", 0.1262, 0.6139, 0.4743], ["O", 0.0301, 0.2704, 0.5769], ["O", 0.5513, 0.261, 0.6587], ["O", 0.4732, 0.0254, 0.8719], ["Y", 0.0503, 0.6037, 0.9029], ["O", 0.5418, 0.7852, 0.6823], ["Y", 0.9081, 0.6069, 0.6395], ["O", 0.8757, 0.8853, 0.4744], ["O", 0.7926, 0.2513, 0.5082], ["O", 0.9575, 0.0304, 0.8896], ["O", 0.7515, 0.9801, 0.95], ["Y", 0.3666, 0.3882, 0.5453], ["O", 0.559, 0.7373, 0.5737], ["Y", 0.2047, 0.7614, 0.673], ["O", 0.3482, 0.5583, 0.6767], ["Zr", 0.3487, 0.1182, 0.8286], ["Y", 0.723, 0.0756, 0.5513], ["O", 0.6354, 0.1154, 0.4727], ["O", 0.4379, 0.0661, 0.7704], ["O", 0.188, 0.1458, 0.7815], ["Y", 0.5632, 0.403, 0.8095], ["O", 0.3314, 0.2071, 0.6896], ["O", 0.3071, 0.7572, 0.7463], ["O", 0.2825, 0.0164, 0.5767], ["Y", 0.2437, 0.3977, 0.6493], ["O", 0.0932, 0.5831, 0.8302], ["O", 0.5146, 0.4753, 0.5851], ["Y", 0.6715, 0.3851, 0.6238], ["O", 0.8753, 0.383, 0.9922], ["O", 0.8634, 0.6528, 0.8736], ["O", 0.0252, 0.2281, 0.9525], ["Y", 0.3939, 0.5821, 0.8894], ["O", 0.7849, 0.7326, 0.7788], ["Y", 0.233, 0.249, 0.9355], ["O", 0.6081, 0.1303, 0.9855], ["O", 0.5575, 0.0147, 0.591], ["Zr", 0.8954, 0.2167, 0.8939], ["O", 0.813, 0.9343, 0.5901], ["Zr", 0.5077, 0.2131, 0.7211], ["Zr", 0.766, 0.4905, 0.8927], ["Y", 0.6926, 0.6628, 0.7171], ["O", 0.766, 0.4311, 0.8225], ["O", 0.5038, 0.529, 0.4971], ["O", 0.0491, 0.7647, 0.6199], ["O", 0.2476, 0.0485, 0.951], ["Zr", 0.1512, 0.1345, 0.5583], ["O", 0.7764, 0.2145, 0.5979], ["Y", 0.9053, 0.8777, 0.7455], ["O", 0.5429, 0.0313, 0.6908], ["O", 0.3715, 0.8824, 0.9852], ["O", 0.245, 0.958, 0.8454], ["O", 0.5637, 0.5943, 0.7705], ["Y", 0.1753, 0.1015, 0.7092], ["O", 0.8215, 0.7989, 0.6756], ["Y", 0.6495, 0.0277, 0.8092], ["O", 0.2328, 0.2345, 0.8661], ["Zr", 0.0111, 0.4227, 0.7118], ["O", 0.1109, 0.6161, 0.9836], ["O", 0.8446, 0.0479, 0.6697], ["O", 0.4375, 0.2656, 0.9555], ["O", 0.7425, 0.1381, 0.8601], ["O", 0.947, 0.4252, 0.8963], ["Y", 0.2147, 0.755, 0.8173], ["O", 0.9643, 0.435, 0.4897], ["Y", 0.6724, 0.9323, 0.6474], ["O", 0.5748, 0.8584, 0.7733], ["Y", 0.054, 0.0364, 0.8265], ["O", 0.3745, 0.3724, 0.4644], ["O", 0.2336, 0.2335, 0.5045], ["O", 0.9649, 0.7644, 0.9492], ["Y", 0.3608, 0.5445, 0.7487], ["O", 0.6748, 0.5697, 0.653], ["Zr", 0.4449, 0.8986, 0.7263], ["O", 0.7276, 0.5514, 0.9562], ["O", 0.1904, 0.4316, 0.7411], ["Y", 0.9045, 0.5806, 0.801], ["Y", 0.3572, 0.8813, 0.9029], ["O", 0.0919, 0.5477, 0.6662], ["O", 0.2726, 0.762, 0.5099], ["Y", 0.4069, 0.8716, 0.5547], ["Zr", 0.6047, 0.7256, 0.8223], ["O", 0.9801, 0.4038, 0.778], ["O", 0.0939, 0.2729, 0.6734], ["O", 0.3088, 0.7503, 0.6094], ["O", 0.0601, 0.91, 0.6975], ["O", 0.4582, 0.3702, 0.7488], ["Zr", 0.955, 0.9217, 0.6356], ["O", 0.8827, 0.4034, 0.6353], ["O", 0.7469, 0.4791, 0.5606], ["O", 0.8847, 0.5668, 0.719], ["O", 0.9828, 0.5589, 0.571], ["O", 0.4747, 0.7199, 0.9427], ["Y", 0.8412, 0.2521, 0.7815], ["Y", 0.5848, 0.1771, 0.9045], ["O", 0.4798, 0.9481, 0.4953], ["O", 0.0423, 0.8444, 0.798], ["O", 0.4812, 0.2518, 0.8477], ["O", 0.2553, 0.4662, 0.9448], ["Zr", 0.9134, 0.3964, 0.5522], ["Y", 0.4772, 0.6371, 0.6314], ["O", 0.0535, 0.0698, 0.6184], ["O", 0.5911, 0.5585, 0.8655], ["O", 0.7222, 0.7029, 0.495]]}, "definitions": "The barrier for holes is the channel's valence edge less the insulator's, and that for electrons is the insulator's conduction edge less the channel's. By our own rule, the glass's valence edge passes over one filled level for every 20 anions, which in oxides usually puts it 0.2 to 0.7 eV under the highest, and with nitrogen can put it further. Its conduction edge passes over up to as many empty levels that are spread over fewer than ten atoms.", "run_times": ["r²SCAN and HSE06 on the channel's crystal in our DFT code (8 atoms): 26 s on 16 vCPUs (Intel Xeon).", "melt, quench and vibrations of the glass with PET-MAD, 6 runs (98 atoms): 1,967 to 2,085 s each on 4 vCPUs (AMD EPYC).", "r²SCAN relaxation of the glass in our DFT code, 6 runs (98 atoms): 103 to 769 s each on 16 vCPUs (AMD EPYC, Intel Xeon).", "levels of the glass in our DFT code, once with HSE06 and twice with dielectric-dependent PBE0, 6 runs (98 atoms): 238 to 758 s each on 16 vCPUs (AMD EPYC, Intel Xeon).", "melt and quench of the insulator on the channel with PET-MAD, 10 runs (210 atoms): 757 to 1,905 s each on 16 vCPUs (AMD EPYC, Intel Xeon).", "r²SCAN relaxation of the stack in our DFT code, 10 runs (210 atoms): 91 to 333 s each on 16 vCPUs (AMD EPYC, Intel Xeon)."]}